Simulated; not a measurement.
{"formula": "KIn2AcBr6", "space_group": "R3", "property": "spin–orbit splittings at the band edges", "method": {"name": "r²SCAN with spin–orbit coupling", "program": "dft", "known_error": "In our tests on 11 semiconductors with no atom heavier than tellurium, r²SCAN's split-off energies were typically 5% under the measured ones (in Carrier and Wei, arXiv:cond-mat/0403409), while its gaps are usually too narrow, and its spin splittings have had only one test against measurement (Sakano et al., arXiv:1205.3005)."}, "notes": ["The bands, and so the gap, were made self-consistent with spin–orbit coupling, with no atom moved.", "Coordinates of k are in the reciprocal axes of the conventional cell.", "The remaining notes are on the crystal's structure and ground state.", "The gap of a halide in r²SCAN+rVV10 is typically 25 to 35% too narrow, by our tests."], "caution": "The crystal's structure or ground state is in some doubt; see the notes after the results.", "structure": {"cell": {"a": 8.392, "c": 18.939}, "sites": [["K", "3a", 0, 0, 0], ["In", "3a", 0, 0, 0.2292], ["In", "3a", 0, 0, 0.7436], ["Ac", "3a", 0, 0, 0.5176], ["Br", "9b", 0.0199, 0.4016, 0.7819], ["Br", "9b", 0.0008, 0.73, 0.6252]], "relaxed_in": "r²SCAN+rVV10", "starting_structure": "a calculated one from the Alexandria database"}, "values": {"r²SCAN_gap_without_the_coupling_eV": 3.57, "r²SCAN_gap_with_the_coupling_eV": 3.49, "valence_top_at": "near k = (0, 0, 0.5)", "conduction_bottom_at": "near k = (0.17, 0.35, 0.94)", "valence_spin_splitting_meV": 20, "valence_spin_splitting_coefficient_α_eV_Å": 0.09, "conduction_spin_splitting_meV": 68}, "ground_state": {"method": "r²SCAN+rVV10", "program": "dft", "energy_above_hull_meV_per_atom": 96, "magnetic_order": "none"}, "notes_on_the_results": {"notes": ["Without the coupling, neither edge is a threefold level that lies clear of the other bands, so no split-off energy is given.", "Spins at the valence edge: the band's two branches lie 20 meV apart. The edge lies 0.166 Å⁻¹ from Γ, where time reversal makes them meet, and 5.1 meV higher than the band there. Near Γ they part by 2αk, with a linear coefficient α of 0.09 eV Å across [0 0 1] and 0.05 along it. The spins mix Rashba's pattern with a radial one. Their component along any one axis makes up at most 43% of their squared length, with each direction of k weighted by its splitting squared. Rashba's pattern makes up 81% of the spins' squared length, with the same weights.", "Spins at the conduction edge: the band's two branches lie 68 meV apart. The edge lies 0.138 Å⁻¹ from the zone-boundary point k = (0, 0.5, 1), where time reversal makes them meet, and 49 meV lower than the band there. The mean of the two branches is lower at the edge too, and without the coupling the edge already lies 0.13 Å⁻¹ from that point. So it has been moved by something besides the splitting, and no linear coefficient describes it. Close to that point the band's branches part by 2αk, with α of 0.41 eV Å along [3 −2 0], 0.15 roughly along [2 2 3], and next to nothing at right angles to both, which doesn't count as the edge's.", "The remaining notes are on the crystal's structure and ground state.", "The crystal's relaxation moved far from the starting structure."]}, "run_times": {"this_property": ["r²SCAN single point, 2 runs (10 atoms): 20 s (3×3×3 k-mesh) and 42 s (98 k-points) on 4 vCPUs (Intel Xeon).", "r²SCAN single point with band energies, 3 runs (10 atoms, 3×3×3 k-mesh): from 52 s (bands at 30 k-points) to 93 s (bands at 55 k-points) on 4 vCPUs (Intel Xeon), summing to 3.5 min.", "r²SCAN single point with band energies (10 atoms, 3×3×3 k-mesh, bands at 60 k-points): 33 s on 16 vCPUs (Intel Xeon).", "r²SCAN+SOC single point with band energies (10 atoms, 3×3×3 k-mesh, with a search for the band edges over many further k-points): 4.5 min on 16 vCPUs (Intel Xeon).", "Together these used 98 vCPU-minutes."]}}